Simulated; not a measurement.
{"formula": "C17H12F3NO2", "space_group": "P-1", "property": "refractive index and optical absorption", "method": {"name": "r²SCAN+rVV10 by independent particles, moved to HSE06's gap, without excitons, local fields, phonons or spin–orbit coupling", "program": "dft", "known_error": "In our tests on three crystals of molecules or rare-gas atoms the refractive index was 6 to 9% too high, partly because their relaxed cells are denser than the measured ones."}, "notes": ["Local fields, which are strong in a molecule or a molecular ion, would lower the index most along its bonds, and can halve the birefringence, though they hardly changed a carbonate's.", "The onsets rest on HSE06's gap, which is too narrow in such crystals, and leave out excitons, which lower a real edge and so take back much of that error, or reverse it. In our two tests, that gap lay 0.3 and 0.4 eV above the measured edge of absorption.", "Coordinates of k are in the reciprocal axes of the conventional cell.", "The remaining notes are on the crystal's structure and ground state.", "In a crystal of molecules, the gap in r²SCAN+rVV10 was typically 35 to 45% narrower than by G₀W₀ in our tests."], "structure": {"cell": {"a": 7.836, "b": 7.848, "c": 11.62, "alpha": 108.94, "beta": 95.84, "gamma": 90.01}, "sites": [["C", "2i", 0.0049, 0.0273, 0.355], ["C", "2i", 0.1152, 0.1353, 0.699], ["C", "2i", 0.1468, 0.6952, 0.8352], ["C", "2i", 0.2181, 0.517, 0.4669], ["C", "2i", 0.2574, 0.7603, 0.0855], ["C", "2i", 0.2668, 0.5508, 0.5908], ["C", "2i", 0.2813, 0.6261, 0.4064], ["C", "2i", 0.3274, 0.2081, 0.0519], ["C", "2i", 0.3252, 0.7297, 0.874], ["C", "2i", 0.3543, 0.23, 0.8481], ["C", "2i", 0.389, 0.2315, 0.1719], ["C", "2i", 0.3792, 0.696, 0.6564], ["C", "2i", 0.395, 0.7695, 0.4708], ["C", "2i", 0.3867, 0.7561, 0.9966], ["C", "2i", 0.4371, 0.2188, 0.9669], ["C", "2i", 0.4437, 0.804, 0.5946], ["C", "2i", 0.4375, 0.732, 0.7869], ["H", "2i", 0.0638, 0.8538, 0.5975], ["H", "2i", 0.0471, 0.2602, 0.7341], ["H", "2i", 0.0686, 0.0558, 0.284], ["H", "2i", 0.1028, 0.0002, 0.4201], ["H", "2i", 0.1314, 0.404, 0.4164], ["H", "2i", 0.1988, 0.152, 0.6334], ["H", "2i", 0.1907, 0.189, 0.0244], ["H", "2i", 0.222, 0.4615, 0.6362], ["H", "2i", 0.2447, 0.5965, 0.3093], ["H", "2i", 0.2989, 0.231, 0.2365], ["H", "2i", 0.4482, 0.852, 0.4234], ["H", "2i", 0.4674, 0.0848, 0.3553], ["O", "2i", 0.2227, 0.1112, 0.8021], ["O", "2i", 0.3946, 0.3425, 0.804], ["N", "2i", 0.0025, 0.6627, 0.8031], ["F", "2i", 0.1199, 0.8564, 0.0677], ["F", "2i", 0.1971, 0.5945, 0.0739], ["F", "2i", 0.3201, 0.8389, 0.2029]], "relaxed_in": "r²SCAN+rVV10", "starting_structure": "a measured one from the Crystallography Open Database"}, "values": {"refractive_index_at_long_wavelengths": 1.77, "electronic_permittivity": 3.14, "refractive_index_at_589_nm": 1.83, "refractive_index_at_589_nm_by_polarisation": {"at 32° from b": 1.57, "at 41° from a": 1.88, "at 37° from c": 2.02}, "birefringence_at_long_wavelengths": 0.382, "birefringence_at_589_nm": 0.451, "abbe_number": 17, "onset_of_direct_absorption_at_1_per_μm_eV": 3.92, "onset_above_band_gap_eV": 0.06, "onset_of_direct_absorption_at_10_per_μm_eV": 4.09, "direct_absorption_at_589_nm_per_μm": 0, "efficiency_of_an_ideal_solar_cell_0.5_μm_thick_by_direct_absorption_percent": 0.1}, "ground_state": {"method": "r²SCAN+rVV10", "program": "dft", "energy_above_hull_meV_per_atom": 285, "magnetic_order": "none"}, "notes_on_the_results": {"notes": ["Every transition is moved up by 0.71 eV, which makes the least direct gap 3.88 eV, as in HSE06. The band gap in HSE06 is 3.85 eV, and without phonons nothing is absorbed between the two.", "The transition across r²SCAN+rVV10's least direct gap, at the zone-boundary point k = (0.5, 0.5, −0.5), is forbidden or nearly so: its Kane energy 2|p|²/m is under 0.01 eV. The first transition at that point whose mean Kane energy is 1 eV or more lies 0.39 eV higher.", "Some polarisation reaches 1 per μm at 3.89 eV, and at 4.17 eV all of them do, a spread of 0.28 eV. The first polarisation lies at 40° from c and the last at 19° from b, 86° apart.", "Up to 11 eV, the mean ε₂, smoothed by 0.1 eV, has 8 peaks, of which the lowest in energy and the most prominent are 4.3 at 4.3 eV, 2.9 at 5.2 eV, 3.3 at 6.1 eV and 1.3 at 8.7 eV.", "The remaining notes are on the crystal's structure and ground state.", "Its volume ends 10% smaller than in the measured structure from which it began. The calculation leaves out thermal and zero-point expansion."]}, "run_times": {"this_property": ["HSE06 single point with band energies (70 atoms, 12 k-points, bands at 7 k-points): 49 s on 32 vCPUs (Intel Xeon).", "r²SCAN+rVV10 single point with independent-particle optics (70 atoms, 30 k-points, 283 bands, k·p interpolation between the k-points): 1.9 min on 16 vCPUs (Intel Xeon).", "r²SCAN+rVV10 single point with independent-particle optics (70 atoms, 30 k-points, 1 k-point for the optics, 97 empty bands): 87 s on 16 vCPUs (Intel Xeon).", "Together these used 81 vCPU-minutes."]}}